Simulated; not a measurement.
{"material": "LiCa2Ge3", "space_group": "Pnnm (58)", "method": "Plane-wave PAW DFT in our DFT code, on a perfect, fully ordered crystal, which may really be disordered, or stable only at another pressure or temperature. The main method, r²SCAN, relaxed it at 0 K within its space group, and searched its primitive cell for a lower electronic or magnetic state. Its Fermi surface is in r²SCAN, PBEsol, LAK (the meta-GGA of Lebeda, Aschebrock and Kümmel), HSE06 and r²SCAN with spin–orbit coupling, all from that structure and any moments, with no further search. Spin–orbit coupling is left out unless it's named. The interpolated bands were cut into sheets at a row of energies, for a thermal mean at 295 K, and Chambers's formula was summed over the electrons' semiclassical orbits on them, without magnetic breakdown. Except in any section on phonons, the scattering isn't calculated. Every state is assumed to have either the same mean free path λ or the same relaxation time, whose size then cancels from the weak-field Hall coefficient. The Hall tensors for assumed scattering in r²SCAN, PBEsol, LAK, HSE06 and r²SCAN with spin–orbit coupling, at 295 and 0 K, and any bands' parts of them, come instead from further runs, in which our own code summed the weak-field limit of Chambers's formula over the sheets' triangles, with no orbits. Those sheets were cut at the usual accuracy.", "definitions": "The Hall tensor R is that of E = (R B) × J, and is negative for electrons. Its mean is a third of its trace. The Hall density is 1/|eR|, from that mean, and counts the carriers only for a single round pocket. ρλ is the resistivity times an equal path, and its mean is that of the mean conductivity. The Hall mobility is the size of the mean R over the mean resistivity, so in an anisotropic metal it mixes directions. It's left out where the anisotropy is extreme, or puts it above the mobility for every choice of axes. The ballistic conductance is per area of the named plane. x lies along a, y in the plane of a and b, and z at right angles to both.", "tests": "Our tests, as shares of a Hall tensor's largest component (or of 0.5e-10 m³/C, if that is more), for assumed scattering: in the main method, finer meshes and sheets moved about 4,000 metals' tensors at 0 K by a median 0.3%, about one in 100 by over 10%, and the worst by 56%. Our own sum over the triangles stands in for the orbits where the usual sheets failed, where ρλ differs over tenfold between directions, or where the tensors at 0 and 295 K lie very far apart. In PBEsol, VASP with BoltzTraP2 repeated 131 cells of up to 8 atoms within a median 2.5% for equal paths and 5% for equal times, though a tenth were over about 20% off, and the worst 73%. The finer settings moved the mean transverse magnetoresistance at 100 T nm by a median 0.3% of itself and up to 20%, where it's over 0.001%. HSE06's k-mesh is twice as coarse as the others', and neither it nor the phonons' meshes were tested.", "lab_check": "Our Hall coefficients missed their lab check, which was fixed beforehand for equal paths. In 15 nonmagnetic compounds at room temperature, two of them silicides and none an aluminide, the main method's differed from the measured ones by a median 59%, with one sign wrong, and 5 of 14 elements' signs were wrong too. For equal times the compounds' differed by 57%, with no sign wrong. With the phonons' own scattering they differed by 39%, with no sign wrong, in the 14 that gave a value. Most of the measurements are of films or were read off figures, and three doubtful ones were left out. Other studies of three of our worst misses, which we looked for only afterwards, differ from those used by up to tenfold and lie nearer to ours, so these figures may overstate our errors up to twofold.", "doubts": ["Some of these results are doubtful; see the notes after them."], "with_the_phonons'_scattering": "Its phonons weren't calculated, so its stability is unchecked too.", "Hall_coefficient_at_295_K_for_assumed_scattering_1e-10_m3_C": {"r²SCAN": {"equal_mean_free_paths": {"field along a": 0.712, "field along b": 13.8, "field along c": 13.4, "mean": 9.29}, "equal_relaxation_times": {"field along a": 4.19, "field along b": 12.8, "field along c": 12.6, "mean": 9.87}}, "PBEsol": {"equal_mean_free_paths": {"field along a": 0.555, "field along b": 13.5, "field along c": 9.38, "mean": 7.81}, "equal_relaxation_times": {"field along a": 4.62, "field along b": 13.1, "field along c": 8.68, "mean": 8.81}}, "LAK": {"equal_mean_free_paths": {"field along a": 0.74, "field along b": 13.8, "field along c": 14.6, "mean": 9.7}, "equal_relaxation_times": {"field along a": 4.14, "field along b": 12.8, "field along c": 13.6, "mean": 10.2}}, "HSE06": {"equal_mean_free_paths": {"field along a": 0.826, "field along b": 13.9, "field along c": 12.9, "mean": 9.21}, "equal_relaxation_times": {"field along a": 3.99, "field along b": 12.7, "field along c": 12.3, "mean": 9.67}}, "r²SCAN with spin–orbit coupling": {"equal_mean_free_paths": {"field along a": 0.774, "field along b": 13.8, "field along c": 12.6, "mean": 9.06}, "equal_relaxation_times": {"field along a": 4.19, "field along b": 12.9, "field along c": 11.6, "mean": 9.54}}}, "its_mean_for_equal_paths": {"sign": "All 5 methods with a value have it positive, though they share that assumption.", "range_across_methods_1e-10_m3_C": 1.89, "as_percent_of_their_mean_size": 21.0}, "from_that_mean": {"r²SCAN": {"sign": "as of holes", "Hall_density_1e22_per_cm3": 0.672, "Hall_density_per_atom": 0.15}, "PBEsol": {"sign": "as of holes", "Hall_density_1e22_per_cm3": 0.799, "Hall_density_per_atom": 0.178}, "LAK": {"sign": "as of holes", "Hall_density_1e22_per_cm3": 0.643, "Hall_density_per_atom": 0.144}, "HSE06": {"sign": "as of holes", "Hall_density_1e22_per_cm3": 0.678, "Hall_density_per_atom": 0.151}, "r²SCAN with spin–orbit coupling": {"sign": "as of holes", "Hall_density_1e22_per_cm3": 0.689, "Hall_density_per_atom": 0.154}}, "by_band_in_r²SCAN_for_equal_paths": {"about": "The bands near the Fermi level, upwards in energy, but for those with next to no part. Two that a screw axis sticks together on a face of the zone count as one.", "bands": [{"percent_of_the_conductivity": 23.9, "part_of_the_mean_Hall_coefficient_1e-10_m3_C": 14.7}, {"percent_of_the_conductivity": 38.5, "part_of_the_mean_Hall_coefficient_1e-10_m3_C": -7.43}, {"percent_of_the_conductivity": 37.6, "part_of_the_mean_Hall_coefficient_1e-10_m3_C": 2.04}]}, "magnetoresistance": {"about": "The rise of the resistivity in a field, in % and to no finer than 0.001, for equal paths. It depends only on the field times the path. A mean is over fields and currents along x, y and z. These values have no lab check.", "transverse_mean": {"r²SCAN": {"100 T nm": 1.1, "1000 T nm": 58.0}, "PBEsol": {"100 T nm": 1.1, "1000 T nm": 57.0}, "LAK": {"100 T nm": 1.1, "1000 T nm": 56.0}, "HSE06": {"100 T nm": 1.1, "1000 T nm": 57.0}, "r²SCAN with spin–orbit coupling": {"100 T nm": 3.6, "1000 T nm": 110.0}}, "longitudinal_mean": {"r²SCAN": {"100 T nm": 0.55, "1000 T nm": 17.0}, "PBEsol": {"100 T nm": 0.54, "1000 T nm": 18.0}, "LAK": {"100 T nm": 0.54, "1000 T nm": 16.0}, "HSE06": {"100 T nm": 0.53, "1000 T nm": 17.0}, "r²SCAN with spin–orbit coupling": {"100 T nm": 0.5, "1000 T nm": 6.7}}, "in_r²SCAN_at_100_T_nm": {"field along x": {"current along x": 0.14, "current along y": 2.9, "current along z": 0.004}, "field along y": {"current along x": 2.4, "current along y": 1.5, "current along z": 0.065}, "field along z": {"current along x": 0.26, "current along y": 0.93, "current along z": 0.004}}}, "Fermi_surface": {"r²SCAN": {"rho_lambda_1e-16_ohm_m2": {"along a": 74.7, "along b": 686.0, "along c": 18.0, "mean": 42.7}, "mean_speed_1e5_m_s": 6.11, "ballistic_conductance_1e15_S_m2": {"(001)": 0.303, "(100)": 0.121, "(010)": 0.0406, "(110)": 0.0919, "(101)": 0.284, "(011)": 0.283, "(111)": 0.268}}, "PBEsol": {"rho_lambda_1e-16_ohm_m2": {"along a": 74.5, "along b": 561.0, "along c": 17.7, "mean": 41.8}, "mean_speed_1e5_m_s": 5.6, "ballistic_conductance_1e15_S_m2": {"(001)": 0.309, "(100)": 0.123, "(010)": 0.0455, "(110)": 0.0943, "(101)": 0.29, "(011)": 0.289, "(111)": 0.273}}, "LAK": {"rho_lambda_1e-16_ohm_m2": {"along a": 75.0, "along b": 731.0, "along c": 18.0, "mean": 42.7}, "mean_speed_1e5_m_s": 6.3, "ballistic_conductance_1e15_S_m2": {"(001)": 0.304, "(100)": 0.12, "(010)": 0.0392, "(110)": 0.0914, "(101)": 0.285, "(011)": 0.283, "(111)": 0.268}}, "HSE06": {"rho_lambda_1e-16_ohm_m2": {"along a": 75.8, "along b": 679.0, "along c": 17.9, "mean": 42.5}, "mean_speed_1e5_m_s": 7.03, "ballistic_conductance_1e15_S_m2": {"(001)": 0.305, "(100)": 0.12, "(010)": 0.0409, "(110)": 0.0915, "(101)": 0.286, "(011)": 0.284, "(111)": 0.269}}, "r²SCAN with spin–orbit coupling": {"rho_lambda_1e-16_ohm_m2": {"along a": 75.1, "along b": 693.0, "along c": 18.0, "mean": 42.7}, "mean_speed_1e5_m_s": 6.1, "ballistic_conductance_1e15_S_m2": {"(001)": 0.303, "(100)": 0.12, "(010)": 0.0403, "(110)": 0.0915, "(101)": 0.284, "(011)": 0.283, "(111)": 0.268}}}, "at_0_K": {"Hall_coefficient_1e-10_m3_C": {"r²SCAN": {"equal_mean_free_paths": {"field along a": 0.676, "field along b": 13.7, "field along c": 13.0, "mean": 9.12}, "equal_relaxation_times": {"field along a": 4.16, "field along b": 12.9, "field along c": 12.3, "mean": 9.77}}, "PBEsol": {"equal_mean_free_paths": {"field along a": 0.544, "field along b": 13.5, "field along c": 9.21, "mean": 7.74}, "equal_relaxation_times": {"field along a": 4.52, "field along b": 13.2, "field along c": 8.53, "mean": 8.74}}, "LAK": {"equal_mean_free_paths": {"field along a": 0.707, "field along b": 13.7, "field along c": 14.2, "mean": 9.54}, "equal_relaxation_times": {"field along a": 4.12, "field along b": 12.8, "field along c": 13.3, "mean": 10.1}}, "HSE06": {"equal_mean_free_paths": {"field along a": 0.8, "field along b": 13.8, "field along c": 12.6, "mean": 9.1}, "equal_relaxation_times": {"field along a": 3.96, "field along b": 12.7, "field along c": 12.1, "mean": 9.6}}, "r²SCAN with spin–orbit coupling": {"equal_mean_free_paths": {"field along a": 0.735, "field along b": 13.8, "field along c": 12.1, "mean": 8.89}, "equal_relaxation_times": {"field along a": 4.17, "field along b": 12.9, "field along c": 11.2, "mean": 9.44}}}, "largest_change_of_a_component_with_finer_meshes_and_sheets_in_r²SCAN": {"equal_mean_free_paths": {"1e-10_m3_C": 0.03, "percent_of_the_largest_component": 0.2}, "equal_relaxation_times": {"1e-10_m3_C": 0.02, "percent_of_the_largest_component": 0.2}}}, "copper_calculated_likewise": {"Hall_coefficient_at_295_K_1e-10_m3_C": {"with_the_phonons'_scattering": {"r²SCAN": -0.399, "PBEsol": -0.389, "RPBE": -0.477}, "equal_mean_free_paths": {"r²SCAN": -0.357, "PBEsol": -0.358, "LAK": -0.35, "HSE06": -0.375}, "equal_relaxation_times": {"r²SCAN": -0.452, "PBEsol": -0.453, "LAK": -0.444, "HSE06": -0.472}}, "transverse_magnetoresistance_at_100_T_nm_percent": {"r²SCAN": 0.027, "PBEsol": 0.027, "LAK": 0.027, "HSE06": 0.028}}, "structure_in_r²SCAN": {"conventional_cell": {"lengths_A": [10.707, 11.3535, 4.407], "angles_deg": [90.0, 90.0, 90.0]}, "primitive_vectors_A": [[10.707, 0.0, 0.0], [0.0, 11.3535, 0.0], [0.0, 0.0, 4.407]], "fractional_sites": [["Li", 0.138, 0.2179, 0.0], ["Li", 0.862, 0.7821, 0.0], ["Li", 0.362, 0.7179, 0.5], ["Li", 0.638, 0.2821, 0.5], ["Ca", 0.1781, 0.9286, 0.0], ["Ca", 0.8219, 0.0714, 0.0], ["Ca", 0.3219, 0.4286, 0.5], ["Ca", 0.6781, 0.5714, 0.5], ["Ca", 0.4473, 0.1479, 0.0], ["Ca", 0.5527, 0.8521, 0.0], ["Ca", 0.0527, 0.6479, 0.5], ["Ca", 0.9473, 0.3521, 0.5], ["Ge", 0.1108, 0.4554, 0.0], ["Ge", 0.8892, 0.5446, 0.0], ["Ge", 0.3892, 0.9554, 0.5], ["Ge", 0.6108, 0.0446, 0.5], ["Ge", 0.2438, 0.641, 0.0], ["Ge", 0.7562, 0.359, 0.0], ["Ge", 0.2562, 0.141, 0.5], ["Ge", 0.7438, 0.859, 0.5], ["Ge", 0.4714, 0.6043, 0.0], ["Ge", 0.5286, 0.3957, 0.0], ["Ge", 0.0286, 0.1043, 0.5], ["Ge", 0.9714, 0.8957, 0.5]]}, "notes_on_the_results": {"doubts": ["In HSE06 the program warned of a possible lower state, with a gap or unpaired spins, though true metals can get that warning too. None was searched for.", "In r²SCAN its ρλ differs 38-fold between directions, so a polycrystal's Hall coefficient can lie far from this mean.", "In r²SCAN, PBEsol, LAK, HSE06 and r²SCAN with spin–orbit coupling it conducts so poorly in some direction that the Hall components with the current or the Hall voltage along it, and so their mean, may be numerically unsure."]}, "run_times": ["r²SCAN relaxation of the crystal, with a search for lower electronic states, in our DFT code (24 atoms): 300 s on 32 vCPUs (AMD EPYC 9755).", "r²SCAN Fermi sheets at 295 K, with their orbits in a magnetic field, in our DFT code (24 atoms): 75 s on 16 vCPUs (AMD EPYC).", "r²SCAN Fermi sheets at 0 K, with their orbits in a magnetic field, in our DFT code, 2 runs (24 atoms): 89 to 115 s each on 16 vCPUs (AMD EPYC, Intel Xeon).", "PBEsol Fermi sheets at 295 K, with their orbits in a magnetic field, in our DFT code (24 atoms): 72 s on 16 vCPUs (AMD EPYC).", "PBEsol Fermi sheets at 0 K, with their orbits in a magnetic field, in our DFT code (24 atoms): 39 s on 16 vCPUs (AMD EPYC).", "LAK Fermi sheets at 295 K, with their orbits in a magnetic field, in our DFT code (24 atoms): 109 s on 16 vCPUs (AMD EPYC).", "LAK Fermi sheets at 0 K, with their orbits in a magnetic field, in our DFT code (24 atoms): 50 s on 16 vCPUs (AMD EPYC).", "HSE06 Fermi sheets at 295 K, with their orbits in a magnetic field, in our DFT code (24 atoms): 245 s on 16 vCPUs (Intel Xeon).", "HSE06 Fermi sheets at 0 K, with their orbits in a magnetic field, in our DFT code (24 atoms): 177 s on 16 vCPUs (Intel Xeon).", "r²SCAN with spin–orbit coupling Fermi sheets at 295 K, with their orbits in a magnetic field, in our DFT code (24 atoms): 197 s on 16 vCPUs (AMD EPYC).", "r²SCAN with spin–orbit coupling Fermi sheets at 0 K, with their orbits in a magnetic field, in our DFT code (24 atoms): 160 s on 16 vCPUs (Intel Xeon).", "r²SCAN Fermi sheets at 295 K, for the sum over their triangles, in our DFT code (24 atoms): 270 s on 16 vCPUs (Intel Xeon).", "PBEsol Fermi sheets at 295 K, for the sum over their triangles, in our DFT code (24 atoms): 117 s on 16 vCPUs (AMD EPYC).", "LAK Fermi sheets at 295 K, for the sum over their triangles, in our DFT code (24 atoms): 524 s on 16 vCPUs (Intel Xeon).", "HSE06 Fermi sheets at 295 K, for the sum over their triangles, in our DFT code (24 atoms): 282 s on 16 vCPUs (AMD EPYC).", "r²SCAN with spin–orbit coupling Fermi sheets at 295 K, for the sum over their triangles, in our DFT code (24 atoms): 527 s on 16 vCPUs (AMD EPYC).", "r²SCAN Fermi sheets at 0 K, for the sum over their triangles, in our DFT code (24 atoms): 207 s on 16 vCPUs (Intel Xeon)."]}